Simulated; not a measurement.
{"formula": "Cs2PaSI5", "space_group": "I4mm", "property": "effective masses", "method": {"name": "r²SCAN+rVV10 without spin–orbit coupling or phonons, as the bare bands' conductivity masses, averaged over each edge's carriers at 300 K", "program": "The DFT code and BoltzTraP2 26.3.1"}, "notes": ["A carrier's mass is the harmonic mean over directions.", "The distance to the next band is the least at one k-point, among the states within 0.1 eV of the edge.", "A density-of-states mass gives the effective density of states at 300 K, and can lie under the conductivity mass where a band isn't parabolic.", "Spin–orbit coupling splits a degenerate valence top, and can make the holes' density-of-states mass lighter.", "Values are capped at 50 mₑ. A heavier mass is only rough, and the interpolation's noise can make it far too light.", "In reality an actinide's 5f bands are much changed by spin–orbit coupling and by correlation, which are left out, so the figures for any edge that is made of them are only a rough guide.", "Coordinates of k are in the reciprocal axes of the conventional cell.", "The remaining notes are on the crystal's structure and ground state.", "Few compounds of Pa have been made, so a missing competing phase is likelier than usual.", "Where empty 5f levels set the gap, that in r²SCAN+rVV10 can be far narrower than a hybrid functional's, and we haven't tested it against measurement.", "With spin–orbit coupling a gap in r²SCAN+rVV10 is usually too narrow, so it needn't be nearer the real one than the gap without."], "caution": "Some of these results are doubtful; see the notes after them.", "values": {"electron_mass_mₑ": "over 50", "electron_masses_by_direction_mₑ": {"in the ab plane": "over 50", "along c": "over 50"}, "electron_density_of_states_mass_mₑ": 26, "effective_density_of_conduction_states_at_300_K_per_cm3": 3.4e+21, "conduction_bottom_at": "Γ", "distance_to_the_next_conduction_band_eV": 0.08, "hole_mass_mₑ": 1.4, "hole_masses_by_direction_mₑ": {"in the ab plane": 2.1, "along c": 0.82}, "hole_density_of_states_mass_mₑ": 4.2, "effective_density_of_valence_states_at_300_K_per_cm3": 2.2e+20, "valence_top_at": "Γ", "distance_to_the_next_valence_band_eV": 0.0}, "structure": {"cell": {"a": 8.274, "c": 11.433}, "sites": [["Cs", "4b", 0, 0.5, 0], ["Pa", "2a", 0, 0, 0.2323], ["S", "2a", 0, 0, 0.0234], ["I", "2a", 0, 0, 0.4973], ["I", "8c", 0.2437, 0.2437, 0.7511]], "relaxed_in": "r²SCAN+rVV10", "starting_structure": "a calculated one from the Alexandria database"}, "ground_state": {"method": "r²SCAN+rVV10", "program": "dft", "energy_above_hull_meV_per_atom": 12, "magnetic_order": "none"}, "notes_on_the_results": {"notes": ["Electrons, whose edge lies at Γ: 220 mₑ in the ab plane and 2700 along c, with a harmonic mean of 310. Their density-of-states mass, with all bands and valleys, is 26.4 mₑ. At the edge's own wavevector, the next band lies 0.21 eV higher. Among the states within 0.1 eV of the edge, that vertical distance falls to about 0.08 eV.", "Two bands meet at the valence top, to within 5 meV.", "HSE06 puts the conduction bottom at zone-boundary point k = (0.5, 0, 0.5), so the electrons' masses may differ from these.", "With spin–orbit coupling the conduction bottom is at a point near k = (0.42, 0.42, 0), so the electrons' masses may differ from these."], "on_the_method": {"known_error": "We have no test on bands as narrow as its electrons', whose masses depend strongly on the functional, and whose real carriers often hop as small polarons."}}, "run_times": {"this_property": ["r²SCAN+rVV10 single point with band energies, 2 runs (9 atoms, 3×3×3 k-mesh): 6 s (bands at 1 k-point) and 10 s (bands at 18 k-points) on 4 vCPUs (AMD EPYC).", "r²SCAN+rVV10 single point with band energies, 5 runs (9 atoms, 3×3×3 k-mesh): from 9 s (bands at 112 k-points) to 85 s (bands at 320 k-points) on 16 vCPUs, summing to 2.8 min.", "BoltzTraP2, band interpolation and Boltzmann transport (9 atoms, 10 bands, 406 irreducible k-points): 9 s on 4 vCPUs (Intel Xeon).", "Together these used 47 vCPU-minutes."]}}